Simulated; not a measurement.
{"formula": "Ba4SrF10", "space_group": "I4/m", "property": "orbital make-up of the electronic states", "method": {"name": "r²SCAN, with Löwdin's projections of the states", "program": "our DFT code", "known_error": "In our tests on 61 crystals, our DFT code and VASP agreed within 0.05 eV on a centre and 1 point on a share nine times in ten, but another choice of orbitals often changes a share by 10 to 60% of itself, and typically moves a centre by 0.1 eV, or by 0.3 for an early metal's d and 0.7 for a metal's p."}, "notes": ["Our DFT code projects the states on free atoms' orbitals, made orthogonal by Löwdin's method, and our own script averages over energy, so counts and shares are approximate.", "A shell's centre is the mean energy of the middle 80% of its filled states, over all its element's atoms, and its marks are the means around their 10% and 90% points. Its count includes its share of the bonds, so a formally empty shell has one too.", "What a shell has below the lowest energy that is counted, as in the 2s bands of N, O and F, is left out, so its count can be short.", "Energies are from the valence-band top, and states are counted down to −12 eV, or −17 for Ba 5p. A shell may have gaps between its marks, so its centre is a mean and needn't be a level. Weight in a distant band can pull a mark far out, and the centre too.", "The shares of the highest filled and the lowest empty state are means over any states that are degenerate with them. Those within 0.3 eV can differ, since a flatter band nearby can outweigh that state.", "The empty d shells of Ba and Sr are projected on for the shares, and not for the counts.", "The d shells of Ba and Sr are wide enough to take in part of the neighbours' states, so their weight in the filled states can be too high.", "These states are calculated without spin–orbit coupling, which would split Ba 5p.", "The remaining notes are on the crystal's structure and ground state.", "The gap of a halide in r²SCAN is typically 25 to 35% too narrow, by our tests."], "caution": "Some of these results are doubtful; see the notes after them.", "values": {"filled_shells": {"Ba 5p": {"electrons_per_atom": 5.9, "centre_eV": -8.05, "lower_mark_eV": -8.2, "upper_mark_eV": -6.6}, "F 2p": {"electrons_per_atom": 5.8, "centre_eV": -0.65, "lower_mark_eV": -1.3, "upper_mark_eV": -0.1}}, "shares_within_0.3_eV_of_the_valence_band_top_percent": {"F 2p": 95, "Ba 5d": 1, "the rest": 4}, "shares_within_0.3_eV_of_the_conduction_band_bottom_percent": {"Ba 5d": 3, "F 2p": 1, "the rest": 96}, "shares_of_the_highest_filled_state_percent": {"F 2p": 96, "the rest": 4}, "shares_of_the_lowest_empty_state_percent": {"Ba 5d": 1, "the rest": 99}}, "structure": {"cell": {"a": 9.664, "c": 6.119}, "sites": [["Ba", "8h", 0.2024, 0.3991, 0], ["Sr", "2a", 0, 0, 0], ["F", "4d", 0, 0.5, 0.25], ["F", "16i", 0.0967, 0.1931, 0.2406]], "relaxed_in": "r²SCAN", "starting_structure": "a calculated one from the Alexandria database"}, "ground_state": {"method": "r²SCAN", "program": "our DFT code", "energy_above_hull_meV_per_atom": 8, "magnetic_order": "none"}, "notes_on_the_results": {"notes": ["The highest energy at which Ba 5p holds most of the states is −7.78 eV, and the next band begins 6.15 eV above that.", "The rest of the states lies in shells that aren't named, such as most elements' outer s, or in no orbital, as between the atoms. At the conduction-band bottom it is so large that the named shells are a poor description. Most metals' empty p shells aren't projected on, so their neighbours' counts and shares take in part of that weight."]}, "run_times": {"this_property": ["Our DFT code, r²SCAN single point with density of states, 2 runs (15 atoms, 5×5×5 k-mesh, 11×11×11 k-mesh for the density of states): 31 to 39 s each on 16 vCPUs (AMD EPYC).", "Of these, the runs added for the analysis of the shells (methods run: r²SCAN) used 10 vCPU-minutes.", "Of these, the runs added for the analysis of the band edges (methods run: r²SCAN) used 8.3 vCPU-minutes.", "A calculation may also rest on runs that weren't added for it."]}}